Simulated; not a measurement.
{"series": "on several surfaces: first AlEt₃ monomer binds at X–H and loses Et as C₂H₆; and in this step N₂H₄ replaces the grafted group's Et with NHNH₂, releasing C₂H₆", "what_changes": "the surface", "about": "These values are gathered from the members' own records, and the series may have further members that aren't given here. A pair of members is compared in the methods that have both. The methods disagree on it if two put it in opposite orders, each by more than any stated margin, and it's otherwise too close to tell if one is within that margin. Signs are counted likewise. A percentage is null where the mean size is within the margin. Agreement between methods doesn't show that they're right.", "quantities": [{"quantity": "the barrier from the lowest earlier minimum on the surface to the saddle, in eV", "methods_and_checks": [{"for": ["α-cristobalite SiO₂(101) with 4.9 single silanols per nm²"], "about": "Plane-wave PAW DFT on slabs in VASP 6.6.1, with no zero-point terms. A learned potential proposed the structures, r²SCAN+rVV10 converged them, and any other method is a single point on those. This sort of step missed our check against measurements. Against 4 measured apparent activation energies, of silanes with silica's OH and of water with Al–CH₃, with zero-point terms added, r²SCAN+rVV10 was off by 0.27 eV on average (31% of their mean size), and too low in 2. On the same structures the error was 0.26 eV (30%) in HSE06-D3(BJ), 0.28 eV (33%) in rev-vdW-DF2, 0.48 eV (56%) in RPBE. Of 5 differences over 0.3 eV between those cases, r²SCAN+rVV10 had the right sign in 3, and was off by 0.45 eV (55%) on average. One reference was measured in supercritical CO₂, and one is our slope through two measured rates. No barrier of a metal precursor, or on a nitride, was checked. As a rough test of energies, one molecule's ligand exchanges in r²SCAN+rVV10 released this share of a whole cycle's measured heat, which includes the film's condensation: 72% for Al₂O₃. These checks, and any counts of repeated searches, are from calculations in our DFT code, another code. On our DFT code's structures for 81 cases, VASP's barriers and energies differed from that code's by a mean 0.016 eV in r²SCAN+rVV10 (1.4% of their mean size), by 0.009 eV or less in HSE06-D3(BJ) and RPBE (under 1%), and by 0.031 eV in rev-vdW-DF2 (3%). In the 38 quickest of 64 cases that were repeated whole, r²SCAN+rVV10's values differed by a median 0.013 eV (1%). But three of those searches ended with another path or site, and had values up to fourfold, or 1.5 eV, apart. RPBE has no dispersion term, so can put a state that dispersion binds, as it does a large adsorbed molecule, far too high. The methods' agreement is therefore also counted without it. A value “on a cluster” is a hybrid's on the slab, corrected to the named method on a cluster that is cut from it, and so isn't independent of that hybrid's."}, {"for": ["β-Si₃N₄(0001) with 6.0 NH₂ and 6.0 NH per nm²"], "about": "Plane-wave PAW DFT on slabs in VASP 6.6.1, with no zero-point terms. A learned potential proposed the structures, r²SCAN+rVV10 converged them, and any other method is a single point on those. This sort of step missed our check against measurements. Against 4 measured apparent activation energies, of silanes with silica's OH and of water with Al–CH₃, with zero-point terms added, r²SCAN+rVV10 was off by 0.27 eV on average (31% of their mean size), and too low in 2. On the same structures the error was 0.26 eV (30%) in HSE06-D3(BJ), 0.28 eV (33%) in rev-vdW-DF2, 0.48 eV (56%) in RPBE. Of 5 differences over 0.3 eV between those cases, r²SCAN+rVV10 had the right sign in 3, and was off by 0.45 eV (55%) on average. One reference was measured in supercritical CO₂, and one is our slope through two measured rates. No barrier of a metal precursor, or on a nitride, was checked. As a rough test of energies, one molecule's ligand exchanges in r²SCAN+rVV10 released this share of a whole cycle's measured heat, which includes the film's condensation: 72% for Al₂O₃. These checks, and any counts of repeated searches, are from calculations in our DFT code, another code. On our DFT code's structures for 81 cases, VASP's barriers and energies differed from that code's by a mean 0.016 eV in r²SCAN+rVV10 (1.4% of their mean size), by 0.009 eV or less in HSE06-D3(BJ) and RPBE (under 1%), and by 0.031 eV in rev-vdW-DF2 (3%). In the 38 quickest of 64 cases that were repeated whole, r²SCAN+rVV10's values differed by a median 0.013 eV (1%). But three of those searches ended with another path or site, and had values up to fourfold, or 1.5 eV, apart. RPBE has no dispersion term, so can put a state that dispersion binds, as it does a large adsorbed molecule, far too high. The methods' agreement is therefore also counted without it."}], "members": [{"member": "α-cristobalite SiO₂(101) with 4.9 single silanols per nm²", "r²SCAN+rVV10": 0.74, "CCSD(T) on a cluster": 1.04, "HSE06-D3(BJ)": 0.9, "rev-vdW-DF2": 0.72, "RPBE": 0.94, "ωB97M-V on a cluster": 1.0}, {"member": "β-Si₃N₄(0001) with 6.0 NH₂ and 6.0 NH per nm²", "note": "Its own record lists a doubt.", "r²SCAN+rVV10": 1.49, "HSE06-D3(BJ)": 1.5, "rev-vdW-DF2": 1.45, "RPBE": 1.45}], "agreement": {"margin": 0.03, "all methods but CCSD(T) on a cluster and RPBE and ωB97M-V on a cluster": {"on_each_member's_sign": {"agree": 2, "disagree": 0}, "on_each_pair's_order": {"agree": 1, "disagree": 0}}, "all methods": {"on_each_member's_sign": {"agree": 2, "disagree": 0}, "on_each_pair's_order": {"agree": 1, "disagree": 0}}, "HSE06-D3(BJ) against r²SCAN+rVV10": {"on_each_member's_sign": {"agree": 2, "disagree": 0}, "on_each_pair's_order": {"agree": 1, "disagree": 0}, "mean_difference": 0.085, "mean_absolute_difference_as_percent_of_the_mean_size": 7.6, "mean_absolute_difference_in_changes_between_members_as_percent_of_their_mean_size": 20.0}, "rev-vdW-DF2 against r²SCAN+rVV10": {"on_each_member's_sign": {"agree": 2, "disagree": 0}, "on_each_pair's_order": {"agree": 1, "disagree": 0}, "mean_difference": -0.03, "mean_absolute_difference_as_percent_of_the_mean_size": 2.7, "mean_absolute_difference_in_changes_between_members_as_percent_of_their_mean_size": 2.7}, "RPBE against r²SCAN+rVV10": {"on_each_member's_sign": {"agree": 2, "disagree": 0}, "on_each_pair's_order": {"agree": 1, "disagree": 0}, "mean_difference": 0.08, "mean_absolute_difference_as_percent_of_the_mean_size": 10.8, "mean_absolute_difference_in_changes_between_members_as_percent_of_their_mean_size": 32.0}}}, {"quantity": "the largest rise on the whole way from the reactants to the products, any desorption included, in eV", "methods_and_checks": [{"for": ["α-cristobalite SiO₂(101) with 4.9 single silanols per nm²"], "about": "Plane-wave PAW DFT on slabs in VASP 6.6.1, with no zero-point terms. A learned potential proposed the structures, r²SCAN+rVV10 converged them, and any other method is a single point on those. This sort of step missed our check against measurements. Against 4 measured apparent activation energies, of silanes with silica's OH and of water with Al–CH₃, with zero-point terms added, r²SCAN+rVV10 was off by 0.27 eV on average (31% of their mean size), and too low in 2. On the same structures the error was 0.26 eV (30%) in HSE06-D3(BJ), 0.28 eV (33%) in rev-vdW-DF2, 0.48 eV (56%) in RPBE. Of 5 differences over 0.3 eV between those cases, r²SCAN+rVV10 had the right sign in 3, and was off by 0.45 eV (55%) on average. One reference was measured in supercritical CO₂, and one is our slope through two measured rates. No barrier of a metal precursor, or on a nitride, was checked. As a rough test of energies, one molecule's ligand exchanges in r²SCAN+rVV10 released this share of a whole cycle's measured heat, which includes the film's condensation: 72% for Al₂O₃. These checks, and any counts of repeated searches, are from calculations in our DFT code, another code. On our DFT code's structures for 81 cases, VASP's barriers and energies differed from that code's by a mean 0.016 eV in r²SCAN+rVV10 (1.4% of their mean size), by 0.009 eV or less in HSE06-D3(BJ) and RPBE (under 1%), and by 0.031 eV in rev-vdW-DF2 (3%). In the 38 quickest of 64 cases that were repeated whole, r²SCAN+rVV10's values differed by a median 0.013 eV (1%). But three of those searches ended with another path or site, and had values up to fourfold, or 1.5 eV, apart. RPBE has no dispersion term, so can put a state that dispersion binds, as it does a large adsorbed molecule, far too high. The methods' agreement is therefore also counted without it. A value “on a cluster” is a hybrid's on the slab, corrected to the named method on a cluster that is cut from it, and so isn't independent of that hybrid's."}, {"for": ["β-Si₃N₄(0001) with 6.0 NH₂ and 6.0 NH per nm²"], "about": "Plane-wave PAW DFT on slabs in VASP 6.6.1, with no zero-point terms. A learned potential proposed the structures, r²SCAN+rVV10 converged them, and any other method is a single point on those. This sort of step missed our check against measurements. Against 4 measured apparent activation energies, of silanes with silica's OH and of water with Al–CH₃, with zero-point terms added, r²SCAN+rVV10 was off by 0.27 eV on average (31% of their mean size), and too low in 2. On the same structures the error was 0.26 eV (30%) in HSE06-D3(BJ), 0.28 eV (33%) in rev-vdW-DF2, 0.48 eV (56%) in RPBE. Of 5 differences over 0.3 eV between those cases, r²SCAN+rVV10 had the right sign in 3, and was off by 0.45 eV (55%) on average. One reference was measured in supercritical CO₂, and one is our slope through two measured rates. No barrier of a metal precursor, or on a nitride, was checked. As a rough test of energies, one molecule's ligand exchanges in r²SCAN+rVV10 released this share of a whole cycle's measured heat, which includes the film's condensation: 72% for Al₂O₃. These checks, and any counts of repeated searches, are from calculations in our DFT code, another code. On our DFT code's structures for 81 cases, VASP's barriers and energies differed from that code's by a mean 0.016 eV in r²SCAN+rVV10 (1.4% of their mean size), by 0.009 eV or less in HSE06-D3(BJ) and RPBE (under 1%), and by 0.031 eV in rev-vdW-DF2 (3%). In the 38 quickest of 64 cases that were repeated whole, r²SCAN+rVV10's values differed by a median 0.013 eV (1%). But three of those searches ended with another path or site, and had values up to fourfold, or 1.5 eV, apart. RPBE has no dispersion term, so can put a state that dispersion binds, as it does a large adsorbed molecule, far too high. The methods' agreement is therefore also counted without it."}], "members": [{"member": "α-cristobalite SiO₂(101) with 4.9 single silanols per nm²", "r²SCAN+rVV10": 0.74, "CCSD(T) on a cluster": 1.04, "HSE06-D3(BJ)": 0.9, "rev-vdW-DF2": 0.72, "RPBE": 0.94, "ωB97M-V on a cluster": 1.0}, {"member": "β-Si₃N₄(0001) with 6.0 NH₂ and 6.0 NH per nm²", "note": "Its own record lists a doubt.", "r²SCAN+rVV10": 1.49, "HSE06-D3(BJ)": 1.5, "rev-vdW-DF2": 1.45, "RPBE": 1.45}], "agreement": {"margin": 0.03, "all methods but CCSD(T) on a cluster and RPBE and ωB97M-V on a cluster": {"on_each_member's_sign": {"agree": 2, "disagree": 0}, "on_each_pair's_order": {"agree": 1, "disagree": 0}}, "all methods": {"on_each_member's_sign": {"agree": 2, "disagree": 0}, "on_each_pair's_order": {"agree": 1, "disagree": 0}}, "HSE06-D3(BJ) against r²SCAN+rVV10": {"on_each_member's_sign": {"agree": 2, "disagree": 0}, "on_each_pair's_order": {"agree": 1, "disagree": 0}, "mean_difference": 0.085, "mean_absolute_difference_as_percent_of_the_mean_size": 7.6, "mean_absolute_difference_in_changes_between_members_as_percent_of_their_mean_size": 20.0}, "rev-vdW-DF2 against r²SCAN+rVV10": {"on_each_member's_sign": {"agree": 2, "disagree": 0}, "on_each_pair's_order": {"agree": 1, "disagree": 0}, "mean_difference": -0.03, "mean_absolute_difference_as_percent_of_the_mean_size": 2.7, "mean_absolute_difference_in_changes_between_members_as_percent_of_their_mean_size": 2.7}, "RPBE against r²SCAN+rVV10": {"on_each_member's_sign": {"agree": 2, "disagree": 0}, "on_each_pair's_order": {"agree": 1, "disagree": 0}, "mean_difference": 0.08, "mean_absolute_difference_as_percent_of_the_mean_size": 10.8, "mean_absolute_difference_in_changes_between_members_as_percent_of_their_mean_size": 32.0}}}, {"quantity": "the saddle's energy from the gas, in eV", "methods_and_checks": [{"for": ["α-cristobalite SiO₂(101) with 4.9 single silanols per nm²"], "about": "Plane-wave PAW DFT on slabs in VASP 6.6.1, with no zero-point terms. A learned potential proposed the structures, r²SCAN+rVV10 converged them, and any other method is a single point on those. This sort of step missed our check against measurements. Against 4 measured apparent activation energies, of silanes with silica's OH and of water with Al–CH₃, with zero-point terms added, r²SCAN+rVV10 was off by 0.27 eV on average (31% of their mean size), and too low in 2. On the same structures the error was 0.26 eV (30%) in HSE06-D3(BJ), 0.28 eV (33%) in rev-vdW-DF2, 0.48 eV (56%) in RPBE. Of 5 differences over 0.3 eV between those cases, r²SCAN+rVV10 had the right sign in 3, and was off by 0.45 eV (55%) on average. One reference was measured in supercritical CO₂, and one is our slope through two measured rates. No barrier of a metal precursor, or on a nitride, was checked. As a rough test of energies, one molecule's ligand exchanges in r²SCAN+rVV10 released this share of a whole cycle's measured heat, which includes the film's condensation: 72% for Al₂O₃. These checks, and any counts of repeated searches, are from calculations in our DFT code, another code. On our DFT code's structures for 81 cases, VASP's barriers and energies differed from that code's by a mean 0.016 eV in r²SCAN+rVV10 (1.4% of their mean size), by 0.009 eV or less in HSE06-D3(BJ) and RPBE (under 1%), and by 0.031 eV in rev-vdW-DF2 (3%). In the 38 quickest of 64 cases that were repeated whole, r²SCAN+rVV10's values differed by a median 0.013 eV (1%). But three of those searches ended with another path or site, and had values up to fourfold, or 1.5 eV, apart. RPBE has no dispersion term, so can put a state that dispersion binds, as it does a large adsorbed molecule, far too high. The methods' agreement is therefore also counted without it. A value “on a cluster” is a hybrid's on the slab, corrected to the named method on a cluster that is cut from it, and so isn't independent of that hybrid's."}, {"for": ["β-Si₃N₄(0001) with 6.0 NH₂ and 6.0 NH per nm²"], "about": "Plane-wave PAW DFT on slabs in VASP 6.6.1, with no zero-point terms. A learned potential proposed the structures, r²SCAN+rVV10 converged them, and any other method is a single point on those. This sort of step missed our check against measurements. Against 4 measured apparent activation energies, of silanes with silica's OH and of water with Al–CH₃, with zero-point terms added, r²SCAN+rVV10 was off by 0.27 eV on average (31% of their mean size), and too low in 2. On the same structures the error was 0.26 eV (30%) in HSE06-D3(BJ), 0.28 eV (33%) in rev-vdW-DF2, 0.48 eV (56%) in RPBE. Of 5 differences over 0.3 eV between those cases, r²SCAN+rVV10 had the right sign in 3, and was off by 0.45 eV (55%) on average. One reference was measured in supercritical CO₂, and one is our slope through two measured rates. No barrier of a metal precursor, or on a nitride, was checked. As a rough test of energies, one molecule's ligand exchanges in r²SCAN+rVV10 released this share of a whole cycle's measured heat, which includes the film's condensation: 72% for Al₂O₃. These checks, and any counts of repeated searches, are from calculations in our DFT code, another code. On our DFT code's structures for 81 cases, VASP's barriers and energies differed from that code's by a mean 0.016 eV in r²SCAN+rVV10 (1.4% of their mean size), by 0.009 eV or less in HSE06-D3(BJ) and RPBE (under 1%), and by 0.031 eV in rev-vdW-DF2 (3%). In the 38 quickest of 64 cases that were repeated whole, r²SCAN+rVV10's values differed by a median 0.013 eV (1%). But three of those searches ended with another path or site, and had values up to fourfold, or 1.5 eV, apart. RPBE has no dispersion term, so can put a state that dispersion binds, as it does a large adsorbed molecule, far too high. The methods' agreement is therefore also counted without it."}], "members": [{"member": "α-cristobalite SiO₂(101) with 4.9 single silanols per nm²", "r²SCAN+rVV10": -0.46, "CCSD(T) on a cluster": -0.16, "HSE06-D3(BJ)": -0.32, "rev-vdW-DF2": -0.4, "RPBE": 0.16, "ωB97M-V on a cluster": -0.16}, {"member": "β-Si₃N₄(0001) with 6.0 NH₂ and 6.0 NH per nm²", "note": "Its own record lists a doubt.", "r²SCAN+rVV10": 0.93, "HSE06-D3(BJ)": 0.99, "rev-vdW-DF2": 0.95, "RPBE": 1.4}], "agreement": {"margin": 0.03, "all methods but CCSD(T) on a cluster and RPBE and ωB97M-V on a cluster": {"on_each_member's_sign": {"agree": 2, "disagree": 0}, "on_each_pair's_order": {"agree": 1, "disagree": 0}}, "all methods": {"on_each_member's_sign": {"agree": 1, "disagree": 1}, "on_each_pair's_order": {"agree": 1, "disagree": 0}}, "HSE06-D3(BJ) against r²SCAN+rVV10": {"on_each_member's_sign": {"agree": 2, "disagree": 0}, "on_each_pair's_order": {"agree": 1, "disagree": 0}, "mean_difference": 0.1, "mean_absolute_difference_as_percent_of_the_mean_size": 14.4, "mean_absolute_difference_in_changes_between_members_as_percent_of_their_mean_size": 5.8}, "rev-vdW-DF2 against r²SCAN+rVV10": {"on_each_member's_sign": {"agree": 2, "disagree": 0}, "on_each_pair's_order": {"agree": 1, "disagree": 0}, "mean_difference": 0.04, "mean_absolute_difference_as_percent_of_the_mean_size": 5.8, "mean_absolute_difference_in_changes_between_members_as_percent_of_their_mean_size": 2.9}, "RPBE against r²SCAN+rVV10": {"on_each_member's_sign": {"agree": 1, "disagree": 1}, "on_each_pair's_order": {"agree": 1, "disagree": 0}, "mean_difference": 0.545, "mean_absolute_difference_as_percent_of_the_mean_size": 78.4, "mean_absolute_difference_in_changes_between_members_as_percent_of_their_mean_size": 10.8}}}, {"quantity": "the adsorption energy, in eV", "methods_and_checks": [{"for": ["α-cristobalite SiO₂(101) with 4.9 single silanols per nm²"], "about": "Plane-wave PAW DFT on slabs in VASP 6.6.1, with no zero-point terms. A learned potential proposed the structures, r²SCAN+rVV10 converged them, and any other method is a single point on those. This sort of step missed our check against measurements. Against 4 measured apparent activation energies, of silanes with silica's OH and of water with Al–CH₃, with zero-point terms added, r²SCAN+rVV10 was off by 0.27 eV on average (31% of their mean size), and too low in 2. On the same structures the error was 0.26 eV (30%) in HSE06-D3(BJ), 0.28 eV (33%) in rev-vdW-DF2, 0.48 eV (56%) in RPBE. Of 5 differences over 0.3 eV between those cases, r²SCAN+rVV10 had the right sign in 3, and was off by 0.45 eV (55%) on average. One reference was measured in supercritical CO₂, and one is our slope through two measured rates. No barrier of a metal precursor, or on a nitride, was checked. As a rough test of energies, one molecule's ligand exchanges in r²SCAN+rVV10 released this share of a whole cycle's measured heat, which includes the film's condensation: 72% for Al₂O₃. These checks, and any counts of repeated searches, are from calculations in our DFT code, another code. On our DFT code's structures for 81 cases, VASP's barriers and energies differed from that code's by a mean 0.016 eV in r²SCAN+rVV10 (1.4% of their mean size), by 0.009 eV or less in HSE06-D3(BJ) and RPBE (under 1%), and by 0.031 eV in rev-vdW-DF2 (3%). In the 38 quickest of 64 cases that were repeated whole, r²SCAN+rVV10's values differed by a median 0.013 eV (1%). But three of those searches ended with another path or site, and had values up to fourfold, or 1.5 eV, apart. RPBE has no dispersion term, so can put a state that dispersion binds, as it does a large adsorbed molecule, far too high. The methods' agreement is therefore also counted without it. A value “on a cluster” is a hybrid's on the slab, corrected to the named method on a cluster that is cut from it, and so isn't independent of that hybrid's."}, {"for": ["β-Si₃N₄(0001) with 6.0 NH₂ and 6.0 NH per nm²"], "about": "Plane-wave PAW DFT on slabs in VASP 6.6.1, with no zero-point terms. A learned potential proposed the structures, r²SCAN+rVV10 converged them, and any other method is a single point on those. This sort of step missed our check against measurements. Against 4 measured apparent activation energies, of silanes with silica's OH and of water with Al–CH₃, with zero-point terms added, r²SCAN+rVV10 was off by 0.27 eV on average (31% of their mean size), and too low in 2. On the same structures the error was 0.26 eV (30%) in HSE06-D3(BJ), 0.28 eV (33%) in rev-vdW-DF2, 0.48 eV (56%) in RPBE. Of 5 differences over 0.3 eV between those cases, r²SCAN+rVV10 had the right sign in 3, and was off by 0.45 eV (55%) on average. One reference was measured in supercritical CO₂, and one is our slope through two measured rates. No barrier of a metal precursor, or on a nitride, was checked. As a rough test of energies, one molecule's ligand exchanges in r²SCAN+rVV10 released this share of a whole cycle's measured heat, which includes the film's condensation: 72% for Al₂O₃. These checks, and any counts of repeated searches, are from calculations in our DFT code, another code. On our DFT code's structures for 81 cases, VASP's barriers and energies differed from that code's by a mean 0.016 eV in r²SCAN+rVV10 (1.4% of their mean size), by 0.009 eV or less in HSE06-D3(BJ) and RPBE (under 1%), and by 0.031 eV in rev-vdW-DF2 (3%). In the 38 quickest of 64 cases that were repeated whole, r²SCAN+rVV10's values differed by a median 0.013 eV (1%). But three of those searches ended with another path or site, and had values up to fourfold, or 1.5 eV, apart. RPBE has no dispersion term, so can put a state that dispersion binds, as it does a large adsorbed molecule, far too high. The methods' agreement is therefore also counted without it."}], "members": [{"member": "α-cristobalite SiO₂(101) with 4.9 single silanols per nm²", "note": "In its adsorbed state a bond of the surface's own has already changed.", "r²SCAN+rVV10": -1.2, "CCSD(T) on a cluster": -1.19, "HSE06-D3(BJ)": -1.22, "rev-vdW-DF2": -1.12, "RPBE": -0.79, "ωB97M-V on a cluster": -1.16}, {"member": "β-Si₃N₄(0001) with 6.0 NH₂ and 6.0 NH per nm²", "note": "Its own record lists a doubt.", "r²SCAN+rVV10": -0.56, "HSE06-D3(BJ)": -0.51, "rev-vdW-DF2": -0.49, "RPBE": -0.05}], "agreement": {"margin": 0.03, "all methods but CCSD(T) on a cluster and RPBE and ωB97M-V on a cluster": {"on_each_member's_sign": {"agree": 2, "disagree": 0}, "on_each_pair's_order": {"agree": 1, "disagree": 0}}, "all methods": {"on_each_member's_sign": {"agree": 2, "disagree": 0}, "on_each_pair's_order": {"agree": 1, "disagree": 0}}, "HSE06-D3(BJ) against r²SCAN+rVV10": {"on_each_member's_sign": {"agree": 2, "disagree": 0}, "on_each_pair's_order": {"agree": 1, "disagree": 0}, "mean_difference": 0.015, "mean_absolute_difference_as_percent_of_the_mean_size": 4.0, "mean_absolute_difference_in_changes_between_members_as_percent_of_their_mean_size": 10.9}, "rev-vdW-DF2 against r²SCAN+rVV10": {"on_each_member's_sign": {"agree": 2, "disagree": 0}, "on_each_pair's_order": {"agree": 1, "disagree": 0}, "mean_difference": 0.075, "mean_absolute_difference_as_percent_of_the_mean_size": 8.5, "mean_absolute_difference_in_changes_between_members_as_percent_of_their_mean_size": 1.6}, "RPBE against r²SCAN+rVV10": {"on_each_member's_sign": {"agree": 2, "disagree": 0}, "on_each_pair's_order": {"agree": 1, "disagree": 0}, "mean_difference": 0.46, "mean_absolute_difference_as_percent_of_the_mean_size": 52.3, "mean_absolute_difference_in_changes_between_members_as_percent_of_their_mean_size": 15.6}}}, {"quantity": "the reaction energy, in eV", "methods_and_checks": [{"for": ["α-cristobalite SiO₂(101) with 4.9 single silanols per nm²"], "about": "Plane-wave PAW DFT on slabs in VASP 6.6.1, with no zero-point terms. A learned potential proposed the structures, r²SCAN+rVV10 converged them, and any other method is a single point on those. This sort of step missed our check against measurements. Against 4 measured apparent activation energies, of silanes with silica's OH and of water with Al–CH₃, with zero-point terms added, r²SCAN+rVV10 was off by 0.27 eV on average (31% of their mean size), and too low in 2. On the same structures the error was 0.26 eV (30%) in HSE06-D3(BJ), 0.28 eV (33%) in rev-vdW-DF2, 0.48 eV (56%) in RPBE. Of 5 differences over 0.3 eV between those cases, r²SCAN+rVV10 had the right sign in 3, and was off by 0.45 eV (55%) on average. One reference was measured in supercritical CO₂, and one is our slope through two measured rates. No barrier of a metal precursor, or on a nitride, was checked. As a rough test of energies, one molecule's ligand exchanges in r²SCAN+rVV10 released this share of a whole cycle's measured heat, which includes the film's condensation: 72% for Al₂O₃. These checks, and any counts of repeated searches, are from calculations in our DFT code, another code. On our DFT code's structures for 81 cases, VASP's barriers and energies differed from that code's by a mean 0.016 eV in r²SCAN+rVV10 (1.4% of their mean size), by 0.009 eV or less in HSE06-D3(BJ) and RPBE (under 1%), and by 0.031 eV in rev-vdW-DF2 (3%). In the 38 quickest of 64 cases that were repeated whole, r²SCAN+rVV10's values differed by a median 0.013 eV (1%). But three of those searches ended with another path or site, and had values up to fourfold, or 1.5 eV, apart. RPBE has no dispersion term, so can put a state that dispersion binds, as it does a large adsorbed molecule, far too high. The methods' agreement is therefore also counted without it. A value “on a cluster” is a hybrid's on the slab, corrected to the named method on a cluster that is cut from it, and so isn't independent of that hybrid's."}, {"for": ["β-Si₃N₄(0001) with 6.0 NH₂ and 6.0 NH per nm²"], "about": "Plane-wave PAW DFT on slabs in VASP 6.6.1, with no zero-point terms. A learned potential proposed the structures, r²SCAN+rVV10 converged them, and any other method is a single point on those. This sort of step missed our check against measurements. Against 4 measured apparent activation energies, of silanes with silica's OH and of water with Al–CH₃, with zero-point terms added, r²SCAN+rVV10 was off by 0.27 eV on average (31% of their mean size), and too low in 2. On the same structures the error was 0.26 eV (30%) in HSE06-D3(BJ), 0.28 eV (33%) in rev-vdW-DF2, 0.48 eV (56%) in RPBE. Of 5 differences over 0.3 eV between those cases, r²SCAN+rVV10 had the right sign in 3, and was off by 0.45 eV (55%) on average. One reference was measured in supercritical CO₂, and one is our slope through two measured rates. No barrier of a metal precursor, or on a nitride, was checked. As a rough test of energies, one molecule's ligand exchanges in r²SCAN+rVV10 released this share of a whole cycle's measured heat, which includes the film's condensation: 72% for Al₂O₃. These checks, and any counts of repeated searches, are from calculations in our DFT code, another code. On our DFT code's structures for 81 cases, VASP's barriers and energies differed from that code's by a mean 0.016 eV in r²SCAN+rVV10 (1.4% of their mean size), by 0.009 eV or less in HSE06-D3(BJ) and RPBE (under 1%), and by 0.031 eV in rev-vdW-DF2 (3%). In the 38 quickest of 64 cases that were repeated whole, r²SCAN+rVV10's values differed by a median 0.013 eV (1%). But three of those searches ended with another path or site, and had values up to fourfold, or 1.5 eV, apart. RPBE has no dispersion term, so can put a state that dispersion binds, as it does a large adsorbed molecule, far too high. The methods' agreement is therefore also counted without it."}], "members": [{"member": "α-cristobalite SiO₂(101) with 4.9 single silanols per nm²", "r²SCAN+rVV10": -1.61, "HSE06-D3(BJ)": -1.48, "rev-vdW-DF2": -1.57, "RPBE": -1.25}, {"member": "β-Si₃N₄(0001) with 6.0 NH₂ and 6.0 NH per nm²", "note": "Its own record lists a doubt.", "r²SCAN+rVV10": -1.54, "HSE06-D3(BJ)": -1.41, "rev-vdW-DF2": -1.47, "RPBE": -1.47}], "agreement": {"margin": 0.03, "all methods but RPBE": {"on_each_member's_sign": {"agree": 2, "disagree": 0}, "on_each_pair's_order": {"agree": 1, "disagree": 0}}, "all methods": {"on_each_member's_sign": {"agree": 2, "disagree": 0}, "on_each_pair's_order": {"agree": 0, "disagree": 1}}, "HSE06-D3(BJ) against r²SCAN+rVV10": {"on_each_member's_sign": {"agree": 2, "disagree": 0}, "on_each_pair's_order": {"agree": 1, "disagree": 0}, "mean_difference": 0.13, "mean_absolute_difference_as_percent_of_the_mean_size": 8.3, "mean_absolute_difference_in_changes_between_members_as_percent_of_their_mean_size": 0.0}, "rev-vdW-DF2 against r²SCAN+rVV10": {"on_each_member's_sign": {"agree": 2, "disagree": 0}, "on_each_pair's_order": {"agree": 1, "disagree": 0}, "mean_difference": 0.055, "mean_absolute_difference_as_percent_of_the_mean_size": 3.5, "mean_absolute_difference_in_changes_between_members_as_percent_of_their_mean_size": 42.9}, "RPBE against r²SCAN+rVV10": {"on_each_member's_sign": {"agree": 2, "disagree": 0}, "on_each_pair's_order": {"agree": 0, "disagree": 1}, "mean_difference": 0.215, "mean_absolute_difference_as_percent_of_the_mean_size": 13.7, "mean_absolute_difference_in_changes_between_members_as_percent_of_their_mean_size": 414.3}}}]}